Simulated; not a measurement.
{"material": "amorphous Nb₀.₈Y₀.₂O₂.₃ on 4H-SiC", "family": "amorphous insulators on GaN and silicon carbide", "design": {"channel": "4H-SiC", "host": "Nb", "guest": "Y", "share": 0.2, "nitrogen": 0}, "what": "one cell of amorphous Nb₀.₈Y₀.₂O₂.₃", "formula": "Nb24Y6O69", "method": "Quenched from the melt with the learned potential PET-MAD, which also gave the vibrations, and relaxed with its cell in r²SCAN (our DFT code). The gap with vibrations is from one snapshot, so its difference from the gap at rest is noisy. A gap is at Γ. It passes over one filled level for every 20 anions, and up to as many empty ones that are spread over fewer than ten atoms. Our DFT code is version 0.2.0, and VASP is version 6.6.1, in our patched build r10. PET-MAD gives forces in two ways, as the gradient of its energy and by a quicker direct prediction, which needn't agree with it. This cell was quenched with the gradient, and the glasses in the method's own check against measurements with the direct forces. The optical permittivity is from r²SCAN in VASP.", "check_against_measurements": {"summary": "Barriers for holes were compared with 18 photoemission values from three groups, mostly of simple oxides on GaN. A change of insulator within one group's values was 0.63 eV off, against 1.03 eV for predicting no change, but among the metal oxides alone it was hardly better than predicting no change. Barriers for electrons failed the same check (1.6 eV off, no better than no change), and oxynitrides, the interface's own dipole and the other properties are unchecked.", "properties": {"barrier for holes": {"bar": "missed, with an error in a change of 0.63 eV, where 0.5 was allowed and predicting no change gives 1.03", "least_change_taken_as_resolved": "0.65 eV"}}, "failed": {"barrier for electrons": "an error in a change of 1.63 eV, against a bar of 0.50 and 1.60 for predicting no change"}}, "known_limit": "Against 12 measured cases on GaN and SiC, ten of this method's conduction edges were within about 0.8 eV, as often high as low. MgO's was about 3 eV too low, and that of an oxide of Al and Ti 1.5 eV too high. So a change in the barrier for electrons between insulators was no better than predicting none.", "caveats": ["By our own rule, a cell is partly crystallised if its cations' strongest Bragg peak is over half a perfect crystal's. Glassy ones have 0.15 to 0.4 of it, and some lie between.", "The hybrid's gaps of these glasses can miss those of real films by about 2 eV either way. Silica's is 9.9 eV against a measured 8.9 (Afanas'ev and Stesmans, 2000), and MgO's barriers on GaN are 2.3 eV for holes and 0.1 for electrons, against a measured 1.2 and 2.8 (Supardan and colleagues, 2019)."], "quench_ps": 13.8, "partly_crystallised": false, "density_g_cm3": 4.173, "optical_permittivity_zz": 4.176, "gap_ev": {"r2scan": 3.459, "hse06": 4.483, "dielectric_dependent_pbe0": 5.151, "dielectric_dependent_pbe0_with_vibrations": 4.986}, "cations": {"Nb": {"anions_around": 5.417, "median_bond_angstrom": 1.939}, "Y": {"anions_around": 6.833, "median_bond_angstrom": 2.288}}, "largest_force_left_ev_angstrom": 0.036, "structure_from_learned_potential": {"lattice_angstrom": [[11.569, 0.0, 0.0], [0.0, 11.569, 0.0], [0.0, 0.0, 11.569]], "sites_fractional": [["O", 0.1205, 0.0672, 0.8447], ["Nb", 0.6574, 0.7115, 0.8704], ["Nb", 0.5351, 0.8925, 0.6763], ["O", 0.8054, 0.744, 0.4924], ["O", 0.1391, 0.9628, 0.0556], ["O", 0.4493, 0.9309, 0.5509], ["O", 0.6206, 0.5395, 0.9675], ["Nb", 0.3567, 0.9325, 0.4016], ["O", 0.5001, 0.9659, 0.0703], ["O", 0.2821, 0.1452, 0.7036], ["Nb", 0.2826, 0.2181, 0.5581], ["O", 0.3754, 0.1501, 0.1886], ["O", 0.999, 0.7618, 0.8974], ["O", 0.0419, 0.3962, 0.33], ["O", 0.7949, 0.6444, 0.7926], ["Nb", 0.3465, 0.7349, 0.8359], ["O", 0.8915, 0.204, 0.8991], ["O", 0.0392, 0.4953, 0.8519], ["Nb", 0.0727, 0.9162, 0.9131], ["O", 0.4866, 0.6948, 0.9242], ["O", 0.6047, 0.5053, 0.1971], ["Nb", 0.9355, 0.6615, 0.4717], ["O", 0.7916, 0.2267, 0.1085], ["O", 0.8567, 0.4345, 0.2073], ["Y", 0.2435, 0.7036, 0.5357], ["O", 0.2345, 0.5422, 0.4316], ["O", 0.7823, 0.6958, 0.0024], ["O", 0.8443, 0.4485, 0.9417], ["Nb", 0.9027, 0.6354, 0.9176], ["O", 0.4215, 0.3015, 0.5665], ["Nb", 0.9946, 0.5211, 0.2038], ["O", 0.1735, 0.3578, 0.6443], ["O", 0.9659, 0.6418, 0.3112], ["O", 0.3669, 0.3789, 0.2764], ["O", 0.6015, 0.3214, 0.7801], ["O", 0.5967, 0.7439, 0.7177], ["O", 0.3046, 0.5691, 0.8428], ["Nb", 0.9728, 0.347, 0.932], ["O", 0.2225, 0.8146, 0.8919], ["O", 0.1005, 0.2801, 0.8401], ["O", 0.0552, 0.7546, 0.5259], ["Y", 0.7167, 0.3999, 0.0813], ["Nb", 0.1802, 0.4681, 0.7665], ["O", 0.4128, 0.1243, 0.9001], ["O", 0.9244, 0.9735, 0.9525], ["Nb", 0.531, 0.0124, 0.9196], ["Nb", 0.2152, 0.0765, 0.1592], ["O", 0.6803, 0.9157, 0.5836], ["Nb", 0.5571, 0.3716, 0.6292], ["O", 0.1906, 0.2966, 0.4401], ["O", 0.0783, 0.1114, 0.5928], ["Nb", 0.2159, 0.4282, 0.3297], ["O", 0.3231, 0.1024, 0.4616], ["O", 0.3986, 0.5254, 0.0643], ["Y", 0.9423, 0.2466, 0.2345], ["O", 0.0223, 0.3445, 0.0802], ["O", 0.9251, 0.2819, 0.6817], ["O", 0.6994, 0.8511, 0.3219], ["O", 0.5289, 0.3168, 0.0646], ["O", 0.1648, 0.5863, 0.6686], ["Y", 0.7236, 0.1673, 0.7695], ["Nb", 0.7664, 0.9184, 0.4537], ["O", 0.6582, 0.2005, 0.5893], ["Y", 0.0121, 0.3495, 0.523], ["O", 0.6688, 0.1013, 0.9423], ["Nb", 0.2618, 0.1894, 0.8661], ["O", 0.358, 0.7485, 0.6791], ["Nb", 0.5279, 0.5999, 0.0983], ["Nb", 0.9985, 0.1505, 0.7395], ["O", 0.2265, 0.1763, 0.0228], ["Nb", 0.0654, 0.9396, 0.5712], ["Nb", 0.8247, 0.0706, 0.0532], ["Nb", 0.703, 0.236, 0.4397], ["O", 0.7303, 0.0732, 0.4052], ["O", 0.1234, 0.1671, 0.2413], ["O", 0.5876, 0.0317, 0.7479], ["O", 0.9307, 0.0684, 0.1666], ["Nb", 0.4695, 0.275, 0.2062], ["O", 0.8758, 0.0578, 0.7216], ["O", 0.9385, 0.5201, 0.5395], ["Y", 0.4621, 0.4501, 0.8838], ["O", 0.4406, 0.896, 0.8233], ["O", 0.0586, 0.8986, 0.7202], ["O", 0.9838, 0.5936, 0.065], ["O", 0.5946, 0.2488, 0.3092], ["Nb", 0.5902, 0.8994, 0.2032], ["O", 0.2121, 0.907, 0.5151], ["O", 0.4942, 0.4991, 0.6947], ["O", 0.4959, 0.9696, 0.3127], ["O", 0.6539, 0.8624, 0.9081], ["O", 0.1647, 0.5111, 0.1992], ["O", 0.3084, 0.3452, 0.8427], ["O", 0.5348, 0.7533, 0.1667], ["O", 0.6522, 0.3967, 0.4998], ["O", 0.2611, 0.9616, 0.2696], ["O", 0.9292, 0.9459, 0.4758], ["O", 0.7201, 0.9715, 0.1289], ["O", 0.8592, 0.2681, 0.4163], ["O", 0.3561, 0.7769, 0.399]]}, "structure_after_r2scan": {"lattice_angstrom": [[11.489, -0.025, 0.04], [-0.025, 11.425, -0.08], [0.04, -0.08, 11.724]], "sites_fractional": [["O", 0.1222, 0.0725, 0.8463], ["Nb", 0.6595, 0.7087, 0.8773], ["Nb", 0.5312, 0.8866, 0.6746], ["O", 0.7985, 0.7381, 0.4854], ["O", 0.1413, 0.9635, 0.0509], ["O", 0.4465, 0.9264, 0.5496], ["O", 0.6213, 0.5399, 0.975], ["Nb", 0.3538, 0.933, 0.4007], ["O", 0.4967, 0.9687, 0.071], ["O", 0.2841, 0.1454, 0.7044], ["Nb", 0.2817, 0.218, 0.5619], ["O", 0.3774, 0.1534, 0.1882], ["O", 0.0028, 0.7601, 0.8943], ["O", 0.0434, 0.3948, 0.3289], ["O", 0.7967, 0.6387, 0.7958], ["Nb", 0.3493, 0.7341, 0.833], ["O", 0.8957, 0.2011, 0.8959], ["O", 0.0375, 0.4973, 0.8579], ["Nb", 0.0751, 0.917, 0.9106], ["O", 0.4859, 0.6872, 0.9227], ["O", 0.5922, 0.5042, 0.1991], ["Nb", 0.9325, 0.658, 0.4721], ["O", 0.7989, 0.2323, 0.1001], ["O", 0.8581, 0.4374, 0.2111], ["Y", 0.2403, 0.7041, 0.5398], ["O", 0.2293, 0.5421, 0.437], ["O", 0.7841, 0.6985, 0.9991], ["O", 0.8439, 0.4484, 0.9456], ["Nb", 0.9071, 0.6318, 0.9152], ["O", 0.4224, 0.3029, 0.5688], ["Nb", 0.9985, 0.5252, 0.2031], ["O", 0.1747, 0.3544, 0.6445], ["O", 0.9727, 0.6442, 0.3154], ["O", 0.3687, 0.3838, 0.2763], ["O", 0.6008, 0.3209, 0.7797], ["O", 0.6025, 0.7447, 0.725], ["O", 0.3058, 0.5665, 0.8391], ["Nb", 0.973, 0.3466, 0.9371], ["O", 0.2234, 0.8127, 0.8878], ["O", 0.1018, 0.2878, 0.84], ["O", 0.0486, 0.7525, 0.5367], ["Y", 0.7176, 0.4056, 0.0878], ["Nb", 0.1797, 0.4647, 0.7694], ["O", 0.4126, 0.1211, 0.8992], ["O", 0.925, 0.9726, 0.948], ["Nb", 0.5328, 0.0083, 0.922], ["Nb", 0.2183, 0.0781, 0.1582], ["O", 0.6748, 0.9109, 0.5796], ["Nb", 0.5606, 0.372, 0.6288], ["O", 0.1933, 0.2961, 0.4406], ["O", 0.0799, 0.1147, 0.5916], ["Nb", 0.2164, 0.4279, 0.3321], ["O", 0.3225, 0.0999, 0.4653], ["O", 0.3918, 0.5218, 0.0598], ["Y", 0.9435, 0.2486, 0.2327], ["O", 0.0266, 0.3496, 0.082], ["O", 0.9268, 0.2843, 0.6828], ["O", 0.7003, 0.8494, 0.3142], ["O", 0.5335, 0.315, 0.0644], ["O", 0.1629, 0.5832, 0.6729], ["Y", 0.7205, 0.1646, 0.7649], ["Nb", 0.7614, 0.9134, 0.4505], ["O", 0.6589, 0.2036, 0.5884], ["Y", 0.013, 0.3453, 0.521], ["O", 0.6708, 0.1, 0.9386], ["Nb", 0.2636, 0.1876, 0.8676], ["O", 0.3649, 0.7477, 0.677], ["Nb", 0.519, 0.5994, 0.0996], ["Nb", 0.9991, 0.1523, 0.7386], ["O", 0.2276, 0.1792, 0.0232], ["Nb", 0.0603, 0.9392, 0.5725], ["Nb", 0.8262, 0.0725, 0.049], ["Nb", 0.7026, 0.2367, 0.4379], ["O", 0.7251, 0.0709, 0.4074], ["O", 0.1254, 0.1696, 0.2398], ["O", 0.586, 0.0265, 0.7479], ["O", 0.9327, 0.0679, 0.1604], ["Nb", 0.4735, 0.2799, 0.2051], ["O", 0.8767, 0.0567, 0.7159], ["O", 0.933, 0.5146, 0.5359], ["Y", 0.4668, 0.4495, 0.8812], ["O", 0.4402, 0.8919, 0.8262], ["O", 0.0611, 0.9051, 0.722], ["O", 0.9803, 0.5997, 0.0689], ["O", 0.6013, 0.2515, 0.3036], ["Nb", 0.5887, 0.903, 0.2024], ["O", 0.2057, 0.9084, 0.5124], ["O", 0.5012, 0.5019, 0.6969], ["O", 0.4957, 0.9713, 0.3144], ["O", 0.6495, 0.8617, 0.9175], ["O", 0.1675, 0.5136, 0.2033], ["O", 0.3107, 0.3449, 0.8418], ["O", 0.5275, 0.7563, 0.1654], ["O", 0.6523, 0.3976, 0.4968], ["O", 0.2612, 0.9632, 0.2679], ["O", 0.924, 0.9446, 0.4774], ["O", 0.7164, 0.9823, 0.1306], ["O", 0.8603, 0.2651, 0.4145], ["O", 0.3487, 0.7754, 0.3988]]}, "run_times": ["r²SCAN and HSE06 on the channel's crystal in our DFT code (8 atoms): 8 s on 16 vCPUs (Intel Xeon).", "melt and quench of the insulator on the channel with PET-MAD, 10 runs (279 atoms): 1,115 to 1,796 s each on 16 vCPUs (AMD EPYC).", "r²SCAN relaxation of the stack in our DFT code, 10 runs (375 atoms): 280 to 901 s each on 16 vCPUs (Intel Xeon).", "melt, quench and vibrations of the glass with PET-MAD, on its energy's gradient, 6 runs (99 atoms): 3,350 to 3,581 s each on 4 vCPUs (AMD EPYC).", "r²SCAN relaxation of the glass in our DFT code, 6 runs (99 atoms): 157 to 786 s each on 16 vCPUs (AMD EPYC, Intel Xeon).", "levels of the glass in our DFT code, once with HSE06 and twice with dielectric-dependent PBE0, 6 runs (99 atoms): 423 to 667 s each on 16 vCPUs (Intel Xeon)."]}